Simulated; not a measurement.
{"formula": "TbCrO4", "space_group": "I4_122", "property": "infrared spectrum", "method": {"name": "r²SCAN+U (U = 1 eV on Cr), from the harmonic vibrations at Γ and the Born charges, with those charges from Berry phases, and with the electronic permittivity in HSE06", "program": "our DFT code", "known_error": "In our tests of r²SCAN on 200 measured infrared and Raman lines of 41 crystals, half of the frequencies were within 1.6% and nine in ten within 7%, soft ones worst, but no intensity was compared with a measurement; none of those tests used our PAW files with 4f in the core or was on a magnet."}, "notes": ["In our tests HSE06's electronic permittivity was 5% below the measured one in MnO, and 7 to 25% below PBEsol+U's in four oxides.", "By symmetry, the optical modes are 3A1 + 5B1 + 3B2, seen in Raman spectra alone; 4A2, seen in infrared spectra alone; and 9E, seen in both Raman and infrared spectra.", "Only a few kinds of bond are examined in naming a mode's motion, so it may also stretch others.", "The lines are at their harmonic, transverse frequencies. Stability away from Γ wasn't calculated. Intensities are areas, averaged over directions and for a mole of the formula as it's written. A relative one has the largest as 100, and is null where symmetry forbids the line. Brackets give the direction of the field that is absorbed. Only the main shares of the kinetic energy are given.", "The remaining notes are on the crystal's structure and ground state.", "Tb is calculated as trivalent, with its 4f electrons held in the core, so their moment and levels are left out. Its PAW file is pslibrary's, regenerated with an added f projector that was set by agreement with VASP.", "Tb's filled 4f level can really lie above the anions' bands, and narrow the gap greatly.", "r²SCAN+U can choose the wrong magnetic order, or give one to a crystal that really has none.", "With a U, an order of the d orbitals can distort a crystal far more than it really does."], "values": {"infrared_active_lines": 13, "strongest_line_cm-1": 760, "its_intensity_km_per_mol": 2177, "total_intensity_km_per_mol": 5765, "highest_polar_longitudinal_frequency_cm-1": 947, "lines": [{"frequency_cm-1": 87, "symmetry": "B1", "relative_intensity": null, "raman_active": true, "kinetic_energy": "O 99%", "motion": "turns CrO₄ groups"}, {"frequency_cm-1": 113, "symmetry": "E (⊥ c)", "relative_intensity": 0, "raman_active": true, "kinetic_energy": "Tb 75%, Cr 16%"}, {"frequency_cm-1": 125, "symmetry": "B1", "relative_intensity": null, "raman_active": true, "kinetic_energy": "Tb 91%"}, {"frequency_cm-1": 156, "symmetry": "E (⊥ c)", "relative_intensity": 0, "raman_active": true, "kinetic_energy": "O 74%"}, {"frequency_cm-1": 178, "symmetry": "A2 (∥ c)", "relative_intensity": 0, "raman_active": false, "kinetic_energy": "O 99%", "motion": "turns CrO₄ groups"}, {"frequency_cm-1": 178, "symmetry": "E (⊥ c)", "relative_intensity": 17, "raman_active": true, "kinetic_energy": "Tb 36%, O 36%, Cr 28%"}, {"frequency_cm-1": 202, "symmetry": "A2 (∥ c)", "relative_intensity": 35, "raman_active": false, "kinetic_energy": "O 55%, Tb 37%", "motion": "stretches Tb–O"}, {"frequency_cm-1": 246, "symmetry": "B2", "relative_intensity": null, "raman_active": true, "kinetic_energy": "O 100%", "motion": "bends CrO₄ groups"}, {"frequency_cm-1": 249, "symmetry": "E (⊥ c)", "relative_intensity": 0, "raman_active": true, "kinetic_energy": "O 55%, Cr 35%", "motion": "stretches Tb–O"}, {"frequency_cm-1": 259, "symmetry": "B1", "relative_intensity": null, "raman_active": true, "kinetic_energy": "O 49%, Cr 43%", "motion": "shifts CrO₄ groups"}, {"frequency_cm-1": 275, "symmetry": "E (⊥ c)", "relative_intensity": 7, "raman_active": true, "kinetic_energy": "O 94%", "motion": "stretches Tb–O"}, {"frequency_cm-1": 300, "symmetry": "E (⊥ c)", "relative_intensity": 0, "raman_active": true, "kinetic_energy": "O 77%, Cr 22%"}, {"frequency_cm-1": 320, "symmetry": "A1", "relative_intensity": null, "raman_active": true, "kinetic_energy": "O 100%", "motion": "bends CrO₄ groups"}, {"frequency_cm-1": 379, "symmetry": "A1", "relative_intensity": null, "raman_active": true, "kinetic_energy": "O 100%", "motion": "bends CrO₄ groups"}, {"frequency_cm-1": 385, "symmetry": "E (⊥ c)", "relative_intensity": 1, "raman_active": true, "kinetic_energy": "O 88%", "motion": "bends CrO₄ groups"}, {"frequency_cm-1": 405, "symmetry": "A2 (∥ c)", "relative_intensity": 6, "raman_active": false, "kinetic_energy": "O 54%, Cr 43%", "motion": "bends CrO₄ groups"}, {"frequency_cm-1": 434, "symmetry": "B1", "relative_intensity": null, "raman_active": true, "kinetic_energy": "O 74%, Cr 26%", "motion": "bends CrO₄ groups"}, {"frequency_cm-1": 445, "symmetry": "B2", "relative_intensity": null, "raman_active": true, "kinetic_energy": "O 100%", "motion": "bends CrO₄ groups"}, {"frequency_cm-1": 760, "symmetry": "E (⊥ c)", "relative_intensity": 100, "raman_active": true, "kinetic_energy": "O 74%, Cr 26%", "motion": "stretches Cr–O antisymmetrically"}, {"frequency_cm-1": 795, "symmetry": "B2", "relative_intensity": null, "raman_active": true, "kinetic_energy": "O 100%", "motion": "stretches Cr–O symmetrically"}, {"frequency_cm-1": 797, "symmetry": "A2 (∥ c)", "relative_intensity": 76, "raman_active": false, "kinetic_energy": "O 69%, Cr 31%", "motion": "stretches Cr–O antisymmetrically"}, {"frequency_cm-1": 814, "symmetry": "B1", "relative_intensity": null, "raman_active": true, "kinetic_energy": "O 75%, Cr 25%", "motion": "stretches Cr–O antisymmetrically"}, {"frequency_cm-1": 856, "symmetry": "E (⊥ c)", "relative_intensity": 21, "raman_active": true, "kinetic_energy": "O 70%, Cr 30%", "motion": "stretches Cr–O antisymmetrically"}, {"frequency_cm-1": 897, "symmetry": "A1", "relative_intensity": null, "raman_active": true, "kinetic_energy": "O 100%", "motion": "stretches Cr–O symmetrically"}]}, "structure": {"cell": {"a": 7.14, "c": 6.255}, "sites": [["Tb", "4a", 0, 0, 0], ["Cr", "4b", 0, 0, 0.5], ["O", "16g", 0.005, 0.6822, 0.9235]], "relaxed_in": "r²SCAN+U (U = 1 eV on Cr)", "starting_structure": "a measured one from the Crystallography Open Database"}, "ground_state": {"method": "r²SCAN+U", "program": "our DFT code", "energy_above_hull_meV_per_atom": 0, "magnetic_order_without_4f_moments": "ferromagnetic"}, "notes_on_the_results": {"notes": ["The Born charges, as means over directions and each element's atoms, are 4.52 for Tb, 3.85 for Cr and −2.09 for O. A line's dipole needn't follow from the mean Born charges, since their principal values run from 2.51 to 5.08 for Cr and from −3.91 to −0.78 for O.", "The remaining notes are on the crystal's structure and ground state.", "The crystal's structure is within 0.1 Å of space group I4_1/amd.", "The crystal's relaxation began in space group I4_1/amd with 12 atoms in the primitive cell, and didn't keep that symmetry.", "In our tests on oxides of tetravalent or pentavalent Cr, so narrow a gap in r²SCAN with a U was typically a quarter of HSE06's. So it may be several times too narrow, though the only one that we could set against measurement was too wide."]}, "run_times": {"this_property": ["Our DFT code, r²SCAN+U finite-difference Γ-point phonons with their ground state (12 atoms, 256 k-points, spin-polarised): 8.6 min on 16 vCPUs (Intel Xeon).", "Our DFT code, r²SCAN+U single point with Berry-phase polarisation (12 atoms, 7×7×7 k-mesh, spin-polarised): 44 s on 4 vCPUs (Intel Xeon).", "Our DFT code, r²SCAN+U single point with Berry-phase polarisation, 10 runs (12 atoms, 7×7×7 k-mesh, spin-polarised): 14 to 65 s each on 16 vCPUs, summing to 6.3 min.", "Our DFT code, HSE06 single point (12 atoms, 45 k-points, spin-polarised): 83 s on 16 vCPUs (Intel Xeon).", "Our DFT code, HSE06 DFPT permittivity and Born charges with their ground state (12 atoms, 45 k-points, spin-polarised): 16 min on 32 vCPUs (Intel Xeon).", "Together these used 13 vCPU-hours."]}}